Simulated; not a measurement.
{"formula": "La(OH)S", "space_group": "P2_1/m", "property": "band gap", "method": {"name": "HSE06, without phonons or spin–orbit coupling, but for the values that name the coupling", "program": "dft", "known_error": "In our tests on 150 semiconductors to which it gave 1 to 4 eV, HSE06 missed the measured gap by 0.3 eV on average, and was up to about 1 eV too narrow in ionic ones."}, "notes": ["HSE06's band edges were sought on its k-mesh, at points where the ground state's bands lie at or near their edges, and where its own levels pointed to a narrower gap. So a place that symmetry doesn't fix is usually taken from those bands, and is only rough.", "Coordinates of k are in the reciprocal axes of the conventional cell."], "values": {"band_gap_eV": 3.69, "gap_type": "indirect", "valence_top_at": "Γ", "conduction_bottom_at": "near k = (0, 0.33, 0)", "least_direct_gap_eV": 4.0, "least_direct_gap_at": "near k = (0, 0.23, 0)", "band_gap_with_spin_orbit_eV": 3.68}, "structure": {"cell": {"a": 5.717, "b": 4.199, "c": 6.728, "beta": 113.66}, "sites": [["La", "2e", 0.1512, 0.25, 0.2872], ["O", "2e", 0.8163, 0.25, 0.9104], ["H", "2e", 0.6409, 0.25, 0.8965], ["S", "2e", 0.6962, 0.25, 0.3748]], "relaxed_in": "r²SCAN", "starting_structure": "a calculated one, made by putting other elements into a structure from the Materials Project or the Crystallography Open Database and relaxing it with the learned potential PET-OMat"}, "ground_state": {"method": "r²SCAN", "program": "dft", "energy_above_hull_meV_per_atom": 0, "band_gap_eV": 3.1, "magnetic_order": "none"}, "notes_on_the_results": {"notes": ["The gap with spin–orbit coupling is HSE06's, less the 0.01 eV that the coupling takes from the gap in r²SCAN on this structure."]}, "run_times": {"this_property": ["HSE06 single point with band energies (8 atoms, 50 k-points, bands at 7 k-points): 19 s on 16 vCPUs (Intel Xeon).", "r²SCAN+SOC single point with band energies (8 atoms, 72 k-points, with a search for the band edges over many further k-points): 14 s on 16 vCPUs (Intel Xeon).", "Together these used 8.8 vCPU-minutes.", "Of these, the runs added for a study of the band edges with spin–orbit coupling (methods run: r²SCAN+SOC) used 3.7 vCPU-minutes.", "A calculation may also rest on runs that weren't added for it."]}}